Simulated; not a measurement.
{"subject": "A step of wet etching: the Si–N bond of Si(OH)₃–N(SiH₃)₂, attacked in water by HF₂⁻, with 3 further water molecules", "context": "The cluster is a free molecule that stands for one site of silicon nitride, with no lattice to hold it. The etchant is met in buffered and dilute HF. Clusters and etchants are crossed systematically, so this needn't be a workable etch, and one step's rate isn't a film's etch rate.", "cluster_smiles": "O[Si:1](O)(O)[N:2]([SiH3])[SiH3]", "etchant_smiles": "[F-:3].F", "numbered_atoms": "1 is the centre, 2 leaves it, and 3 or an atom like it attacks. Protons on N, O, S and halogens are free to move, so the names are of the starting forms.", "total_charge": -1, "method": {"search": "A learned potential (OrbMol-v2), with a correction for the solvent that we fitted to DFT, searched at random for the complexes, intermediates and saddles, with protons passing directly or by way of the other molecules. It kept only paths on which the named etchant breaks the named bond, though a water may bind the centre too, and which leave the cluster's other bonds whole. So an attack by another of the molecules, on another bond or on a capping group may be faster. Most of that search ran on a quicker network that we taught to copy the potential, which then refined the lowest. All structures are closed shells, so no path by way of radicals, or of the solid's own electrons and holes, was searched.", "structures_and_vibrations": "B3LYP-D4 in PySCF, in a C-PCM continuum of water with SMD's radii (but at least 2 Å for metals), then converged the lowest candidates, followed each saddle downhill to both its ends by relaxations in short steps, and gave the vibrations, by differences of its forces. Its basis is def2-SVP on H to F, and def2-TZVP on heavier atoms without the main groups' f functions, with diffuse functions on N, chalcogens and halogens. Every structure, vibration and energy here is from DFT or beyond. ", "energies": "Final energies are single points by PySCF, in the def2-TZVPD basis with density fitting, in SMD's continuum of water at 25 °C, with SMD18's radii for Br and I and at least 2 Å for each metal. Elements past Kr have def2's scalar-relativistic core potentials, and there is no other relativity, no spin–orbit coupling and no counterpoise correction. The second continuum is C-PCM, with 1.2 times the van der Waals radii (1.32 Å for H, and at least 2.4 Å for metals) and no surface tensions. The values in a vacuum are on the same structures. There most ions with two or more negative charges don't bind their last electrons, which only the basis holds in. CCSD(T) is a composite estimate of its basis limit in a vacuum, with ωB97M-V's solvation energy added: Hartree–Fock in quadruple zeta, MP2's correlation extrapolated from triple and quadruple zeta (both by PySCF), and Psi4's DLPNO-CCSD(T) less its local MP2 in triple zeta, with its normal cut-offs, but for a tight one on pairs and looser ones on triples. The bases are jun-cc-pV(n+d)Z for H, B to F and Al to Cl, cc-pwCVnZ for the d block, and aug-cc-pwCVnZ less its highest diffuse shell for the heavier p block, with core potentials from Cu on. The d block's outer cores and the heavier p block's d shells are correlated, and other cores are frozen. On 14 small reactions of ours, the local approximation was 0.014 eV (0.6% of their mean size) from canonical CCSD(T) on average, and at most 0.04 eV (3%), and bound every complex a little too weakly.", "charges_and_bond_orders": "Charges, Wiberg's bond orders (both in intrinsic atomic orbitals) and frontier levels are ωB97M-V's in SMD. Atoms are numbered by their lines in that point's own structure, and angles are in degrees.", "free_energies": "A free energy adds to each method's energy the zero-point and thermal terms of a rigid rotor and harmonic oscillator, with Grimme's free-rotor entropy for soft modes, at 1 mol/L. Each state is the lowest arrangement that was found for it, with no symmetry number or entropy of conformers, so values are for one bond. Changes of conformer and of hydrogen bonds, the moves of protons away from an intermediate's centre or within the reactants' and products' complexes, and a metal's uptake of water are all taken to be fast.", "barriers_and_rates": "The barrier is the largest rise in free energy along the path, from the separate reactants, their complex, or any intermediate that is reached before that rise's top. B3LYP-D4, with estimated thermal terms, judges which minima off the path are so reached. But where such a minimum seemed deep enough to raise the barrier, and its way in lay within about 30 kJ/mol of that top, ωB97M-V at 25 °C settles it for all methods. Every method's barrier is along the path that is lowest by ωB97M-V, which needn't be its own lowest. Rates are Eyring's, with no tunnelling or recrossing. The continuum is that of pure water at 25 °C at every temperature, which is a rough stand-in for a hot or concentrated bath, and its own entropy is counted in the energy. Bringing molecules together costs a gas's entropy here, so a barrier from the separate reactants probably grows too fast with temperature, by roughly 15 kJ/mol in 100 K, and these rates give no reliable activation energy."}, "known_errors": "These calculations missed their check against measurements, in every method. On 31 measured rates of molecules in water, ωB97M-V's barriers are 13 kJ/mol (17%) off on average, which is over a hundredfold in rate. It orders 49 of 53 clearly different pairs of molecules' rates rightly, but its differences are about as far off as the measured ones are large. Against 19 etch rates of Si, Ge and their compounds, each taken as one site's barrier, it's 27 kJ/mol (30%) off, and orders only 16 of 21 clear pairs rightly, so it doesn't predict selectivities. Its 22 activation energies are 30 kJ/mol (51%) too low on average. No molecule tested an oxidation, fluoride's attack on Si, or any bond of Si or Ge but Si–O, and nothing tested HfO₂, ZrO₂, a low-k film or any III–V compound but AlN. For Si–N bonds, ωB97M-V's barriers are 38 kJ/mol (40%) too low on average against six etch rates of silicon nitride, and they wrongly make it faster than silica in dilute HF. In our own tests, three new searches in place of the one, with an earlier and less thorough way of following them up, moved 102 barriers by 4 kJ/mol (6%) on average, 13 of them by over 10, and by at most 26. Converging and vibrating the structures again in a triple-zeta basis on every atom moved 21 smaller cases' barriers by 1.2 kJ/mol (1.4%) on average, and by at most 4. The forces leave out the grid's response. Adding it, on a finer grid, moved 34 structures' free energies by 0.3 kJ/mol on average (0.4% of a typical barrier), and by at most 3.", "separate_reactants": {"about": "The zero of every level is the cluster alone at 1 mol/L, and the etchant together with its waters at 1 mol/L, each in the continuum. The etchant's waters are arranged as in a further search, for forms with fewer hydrogen bonds, whose softer vibrations lower the free energy. ", "cluster": {"centre": "Si2", "centre's_charge": 1.9, "centre's_neighbours": [{"atoms": "Si2–N5", "group": "N(Si)(Si), which leaves", "length_ang": 1.715, "bond_order": 0.74, "charge": -1.35, "hydrogen_bonds_accepted": 0}, {"atoms": "Si2–O1", "group": "OH", "length_ang": 1.641, "bond_order": 0.75, "charge": -0.9, "hydrogen_bonds_accepted": 0, "angle_from_the_leaving_atom": 103}, {"atoms": "Si2–O3", "group": "OH", "length_ang": 1.64, "bond_order": 0.75, "charge": -0.91, "hydrogen_bonds_accepted": 0, "angle_from_the_leaving_atom": 114}, {"atoms": "Si2–O4", "group": "OH", "length_ang": 1.64, "bond_order": 0.75, "charge": -0.91, "hydrogen_bonds_accepted": 0, "angle_from_the_leaving_atom": 114}], "highest_filled_eV": -9.952, "lowest_empty_eV": 0.668}, "etchant_with_its_waters": {"molecules": "HF₂⁻ + 3 H₂O", "highest_filled_eV": -11.33, "imaginary_modes_counted_as_real_per_cm": ["52i"]}}, "mechanism": "associative: the centre takes a new group, and the bond breaks afterwards", "lowest_path_found": [{"point": "the reactants' complex", "molecules": "Si₃H₉NO₃ + HF₂⁻ + 3 H₂O", "free_energy_at_25_C_kJ_per_mol": {"ωB97M-V": 19.1, "PBE0-D3(BJ)": 13.0, "r²SCAN-D4": 6.2, "LC-ωPBE-D3(BJ)": 24.3, "CCSD(T)": 26.4, "ωB97M-V in C-PCM": 11.7}, "energy_without_thermal_terms_by_ωB97M-V_kJ_per_mol": -61.4, "centre": "Si2", "centre's_charge": 1.87, "centre's_neighbours": [{"atoms": "Si2–N5", "group": "N(Si)(Si), which leaves", "length_ang": 1.719, "bond_order": 0.74, "charge": -1.35, "hydrogen_bonds_accepted": 0}, {"atoms": "Si2–O1", "group": "OH", "length_ang": 1.635, "bond_order": 0.77, "charge": -0.93, "hydrogen_bonds_accepted": 0, "angle_from_the_leaving_atom": 106}, {"atoms": "Si2–O3", "group": "OH", "length_ang": 1.64, "bond_order": 0.76, "charge": -0.93, "hydrogen_bonds_accepted": 0, "angle_from_the_leaving_atom": 109}, {"atoms": "Si2–O4", "group": "OH", "length_ang": 1.646, "bond_order": 0.73, "charge": -0.91, "hydrogen_bonds_accepted": 1, "angle_from_the_leaving_atom": 109}]}, {"point": "saddle 1", "what": "Between the two ends of its descents, Si2–F9 forms.", "unstable_mode_per_cm": "133i", "that_mode_mostly_changes": ["Si2–F9"], "free_energy_at_25_C_kJ_per_mol": {"ωB97M-V": 58.8, "PBE0-D3(BJ)": 63.9, "r²SCAN-D4": 49.6, "LC-ωPBE-D3(BJ)": 69.4, "CCSD(T)": 70.8, "ωB97M-V in C-PCM": 57.7}, "energy_without_thermal_terms_by_ωB97M-V_kJ_per_mol": -33.4, "centre": "Si2", "centre's_charge": 1.85, "centre's_neighbours": [{"atoms": "Si2–N5", "group": "N(Si)(Si), which leaves", "length_ang": 1.738, "bond_order": 0.71, "charge": -1.33, "hydrogen_bonds_accepted": 0}, {"atoms": "Si2–O1", "group": "OH", "length_ang": 1.664, "bond_order": 0.71, "charge": -0.89, "hydrogen_bonds_accepted": 1, "angle_from_the_leaving_atom": 117}, {"atoms": "Si2–O3", "group": "OH", "length_ang": 1.693, "bond_order": 0.64, "charge": -0.93, "hydrogen_bonds_accepted": 0, "angle_from_the_leaving_atom": 101}, {"atoms": "Si2–O4", "group": "OH", "length_ang": 1.662, "bond_order": 0.73, "charge": -0.91, "hydrogen_bonds_accepted": 0, "angle_from_the_leaving_atom": 118}, {"atoms": "Si2–F9", "group": "F", "length_ang": 2.149, "bond_order": 0.23, "charge": -0.64, "hydrogen_bonds_accepted": 2, "angle_from_the_leaving_atom": 83}]}, {"point": "intermediate 1", "what": "an adduct", "molecules": "Si₃H₉NO₃F⁻ + HF + 3 H₂O", "free_energy_at_25_C_kJ_per_mol": {"ωB97M-V": 36.0, "PBE0-D3(BJ)": 39.8, "r²SCAN-D4": 29.2, "LC-ωPBE-D3(BJ)": 45.0, "CCSD(T)": 43.3, "ωB97M-V in C-PCM": 27.0}, "energy_without_thermal_terms_by_ωB97M-V_kJ_per_mol": -54.2, "centre": "Si2", "centre's_charge": 1.86, "centre's_neighbours": [{"atoms": "Si2–N5", "group": "N(Si)(Si), which leaves", "length_ang": 1.757, "bond_order": 0.7, "charge": -1.33, "hydrogen_bonds_accepted": 0}, {"atoms": "Si2–O1", "group": "OH", "length_ang": 1.691, "bond_order": 0.68, "charge": -0.89, "hydrogen_bonds_accepted": 1, "angle_from_the_leaving_atom": 121}, {"atoms": "Si2–O3", "group": "OH", "length_ang": 1.763, "bond_order": 0.52, "charge": -0.83, "hydrogen_bonds_accepted": 1, "angle_from_the_leaving_atom": 92}, {"atoms": "Si2–O4", "group": "OH", "length_ang": 1.693, "bond_order": 0.67, "charge": -0.88, "hydrogen_bonds_accepted": 1, "angle_from_the_leaving_atom": 120}, {"atoms": "Si2–F8", "group": "F", "length_ang": 1.762, "bond_order": 0.45, "charge": -0.64, "hydrogen_bonds_accepted": 0, "angle_from_the_leaving_atom": 90}], "imaginary_modes_counted_as_real_per_cm": ["17i"]}, {"point": "saddle 2", "what": "Between the two ends of its descents, H23 moves from O10 to N5.", "unstable_mode_per_cm": "643i", "that_mode_mostly_changes": ["N5–H23", "O10–H23"], "free_energy_at_25_C_kJ_per_mol": {"ωB97M-V": 75.8, "PBE0-D3(BJ)": 71.8, "r²SCAN-D4": 55.8, "LC-ωPBE-D3(BJ)": 79.9, "CCSD(T)": 88.0, "ωB97M-V in C-PCM": 74.3}, "energy_without_thermal_terms_by_ωB97M-V_kJ_per_mol": -18.4, "centre": "Si2", "centre's_charge": 1.86, "centre's_neighbours": [{"atoms": "Si2–N5", "group": "N(Si)(Si), which leaves", "length_ang": 1.932, "bond_order": 0.48, "charge": -1.26, "hydrogen_bonds_accepted": 1}, {"atoms": "Si2–O1", "group": "OH", "length_ang": 1.683, "bond_order": 0.69, "charge": -0.91, "hydrogen_bonds_accepted": 0, "angle_from_the_leaving_atom": 88}, {"atoms": "Si2–O3", "group": "OH", "length_ang": 1.695, "bond_order": 0.65, "charge": -0.88, "hydrogen_bonds_accepted": 1, "angle_from_the_leaving_atom": 87}, {"atoms": "Si2–O4", "group": "OH", "length_ang": 1.658, "bond_order": 0.73, "charge": -0.93, "hydrogen_bonds_accepted": 0, "angle_from_the_leaving_atom": 96}, {"atoms": "Si2–F8", "group": "F", "length_ang": 1.741, "bond_order": 0.48, "charge": -0.66, "hydrogen_bonds_accepted": 0, "angle_from_the_leaving_atom": 174}], "other_changing_bonds": [{"atoms": "N5–H23", "length_ang": 1.409, "bond_order": 0.33}, {"atoms": "O10–H23", "length_ang": 1.142, "bond_order": 0.5}]}, {"point": "intermediate 2", "what": "an adduct", "molecules": "Si₃H₁₀NO₃F + F⁻ + 3 H₂O", "free_energy_at_25_C_kJ_per_mol": {"ωB97M-V": 28.2, "PBE0-D3(BJ)": 35.0, "r²SCAN-D4": 24.0, "LC-ωPBE-D3(BJ)": 34.0, "CCSD(T)": 37.0, "ωB97M-V in C-PCM": 33.4}, "energy_without_thermal_terms_by_ωB97M-V_kJ_per_mol": -67.3, "centre": "Si2", "centre's_charge": 1.89, "centre's_neighbours": [{"atoms": "Si2–N5", "group": "NH(Si)(Si), which leaves", "length_ang": 2.056, "bond_order": 0.37, "charge": -1.11, "hydrogen_bonds_accepted": 0}, {"atoms": "Si2–O1", "group": "OH", "length_ang": 1.669, "bond_order": 0.69, "charge": -0.9, "hydrogen_bonds_accepted": 0, "angle_from_the_leaving_atom": 84}, {"atoms": "Si2–O3", "group": "OH", "length_ang": 1.642, "bond_order": 0.76, "charge": -0.93, "hydrogen_bonds_accepted": 0, "angle_from_the_leaving_atom": 93}, {"atoms": "Si2–O4", "group": "OH", "length_ang": 1.677, "bond_order": 0.67, "charge": -0.88, "hydrogen_bonds_accepted": 1, "angle_from_the_leaving_atom": 84}, {"atoms": "Si2–F8", "group": "F", "length_ang": 1.698, "bond_order": 0.52, "charge": -0.64, "hydrogen_bonds_accepted": 0, "angle_from_the_leaving_atom": 174}]}, {"point": "saddle 3", "what": "Between the two ends of its descents, Si2–N5 breaks.", "unstable_mode_per_cm": "189i", "that_mode_mostly_changes": ["Si2–N5"], "free_energy_at_25_C_kJ_per_mol": {"ωB97M-V": 29.7, "PBE0-D3(BJ)": 38.0, "r²SCAN-D4": 24.7, "LC-ωPBE-D3(BJ)": 39.8, "CCSD(T)": 39.0, "ωB97M-V in C-PCM": 32.8}, "energy_without_thermal_terms_by_ωB97M-V_kJ_per_mol": -60.2, "centre": "Si2", "centre's_charge": 1.93, "centre's_neighbours": [{"atoms": "Si2–N5", "group": "NH(Si)(Si), which leaves", "length_ang": 2.384, "bond_order": 0.21, "charge": -1.14, "hydrogen_bonds_accepted": 0}, {"atoms": "Si2–O1", "group": "OH", "length_ang": 1.651, "bond_order": 0.72, "charge": -0.9, "hydrogen_bonds_accepted": 0, "angle_from_the_leaving_atom": 79}, {"atoms": "Si2–O3", "group": "OH", "length_ang": 1.622, "bond_order": 0.8, "charge": -0.93, "hydrogen_bonds_accepted": 0, "angle_from_the_leaving_atom": 89}, {"atoms": "Si2–O4", "group": "OH", "length_ang": 1.658, "bond_order": 0.69, "charge": -0.88, "hydrogen_bonds_accepted": 1, "angle_from_the_leaving_atom": 80}, {"atoms": "Si2–F8", "group": "F", "length_ang": 1.661, "bond_order": 0.56, "charge": -0.62, "hydrogen_bonds_accepted": 0, "angle_from_the_leaving_atom": 174}]}, {"point": "the products' complex", "molecules": "SiH₃O₃F + Si₂H₇N + F⁻ + 3 H₂O", "free_energy_at_25_C_kJ_per_mol": {"ωB97M-V": -19.8, "PBE0-D3(BJ)": -20.6, "r²SCAN-D4": -34.7, "LC-ωPBE-D3(BJ)": -9.6, "CCSD(T)": -16.3, "ωB97M-V in C-PCM": -23.2}, "energy_without_thermal_terms_by_ωB97M-V_kJ_per_mol": -100.4, "centre": "Si2", "centre's_charge": 1.98, "centre's_neighbours": [{"atoms": "Si2–N5", "group": "NH(Si)(Si), which leaves", "length_ang": 4.554, "bond_order": 0, "charge": -1.19, "hydrogen_bonds_accepted": 0}, {"atoms": "Si2–O1", "group": "OH", "length_ang": 1.619, "bond_order": 0.79, "charge": -0.95, "hydrogen_bonds_accepted": 0}, {"atoms": "Si2–O3", "group": "OH", "length_ang": 1.622, "bond_order": 0.78, "charge": -0.95, "hydrogen_bonds_accepted": 0}, {"atoms": "Si2–O4", "group": "OH", "length_ang": 1.626, "bond_order": 0.78, "charge": -0.95, "hydrogen_bonds_accepted": 0}, {"atoms": "Si2–F8", "group": "F", "length_ang": 1.616, "bond_order": 0.6, "charge": -0.6, "hydrogen_bonds_accepted": 0}]}], "barrier": {"at_25_C_kJ_per_mol": {"ωB97M-V": 75.8, "PBE0-D3(BJ)": 71.8, "r²SCAN-D4": 55.8, "LC-ωPBE-D3(BJ)": 79.9, "CCSD(T)": 88.0, "ωB97M-V in C-PCM": 74.3}, "range_over_the_methods_kJ_per_mol": 32.2, "that_range_as_percent_of_ωB97M-V's_barrier": 42, "by_ωB97M-V_it_runs": "from the separate reactants to saddle 2", "its_parts_by_ωB97M-V_kJ_per_mol": {"energy_in_a_vacuum": -78.4, "the_continuum": 60.1, "zero_point_energy": 19.8, "thermal_enthalpy": -13.5, "minus_T_times_entropy": 87.9}, "the_same_rise_by_the_structures'_B3LYP-D4_kJ_per_mol": 84.7}, "rates": [{"celsius": 25, "barrier_by_ωB97M-V_kJ_per_mol": 75.8, "log10_of_the_rate_per_second_with_1_mol_per_L_of_etchant": {"ωB97M-V": -0.5, "PBE0-D3(BJ)": 0.2, "r²SCAN-D4": 3.0, "LC-ωPBE-D3(BJ)": -1.2, "CCSD(T)": -2.6, "ωB97M-V in C-PCM": -0.2}, "log10_of_the_dilute_rate_constant_from_the_separate_reactants_by_ωB97M-V_L_per_mol_s": -0.5}, {"celsius": 80, "barrier_by_ωB97M-V_kJ_per_mol": 90.7, "log10_of_the_rate_per_second_with_1_mol_per_L_of_etchant": {"ωB97M-V": -0.6, "PBE0-D3(BJ)": 0.0, "r²SCAN-D4": 2.4, "LC-ωPBE-D3(BJ)": -1.2, "CCSD(T)": -2.4, "ωB97M-V in C-PCM": -0.3}}], "another_path": {"mechanism": "associative: the centre takes a new group, and the bond breaks afterwards", "points": ["the reactants' complex", {"point": "saddle 4", "what": "Between the two ends of its descents, Si2–F8 forms and H22 moves from F9 to N5.", "unstable_mode_per_cm": "162i", "that_mode_mostly_changes": ["Si2–F8"], "free_energy_at_25_C_kJ_per_mol": {"ωB97M-V": 78.9, "PBE0-D3(BJ)": 83.8, "r²SCAN-D4": 71.2, "LC-ωPBE-D3(BJ)": 87.8, "CCSD(T)": 88.1, "ωB97M-V in C-PCM": 76.3}, "energy_without_thermal_terms_by_ωB97M-V_kJ_per_mol": -3.7, "centre": "Si2", "centre's_charge": 1.84, "centre's_neighbours": [{"atoms": "Si2–N5", "group": "N(Si)(Si), which leaves", "length_ang": 1.807, "bond_order": 0.6, "charge": -1.29, "hydrogen_bonds_accepted": 1}, {"atoms": "Si2–O1", "group": "OH", "length_ang": 1.654, "bond_order": 0.73, "charge": -0.91, "hydrogen_bonds_accepted": 0, "angle_from_the_leaving_atom": 98}, {"atoms": "Si2–O3", "group": "OH", "length_ang": 1.641, "bond_order": 0.76, "charge": -0.92, "hydrogen_bonds_accepted": 0, "angle_from_the_leaving_atom": 98}, {"atoms": "Si2–O4", "group": "OH", "length_ang": 1.651, "bond_order": 0.72, "charge": -0.88, "hydrogen_bonds_accepted": 1, "angle_from_the_leaving_atom": 96}, {"atoms": "Si2–F8", "group": "F", "length_ang": 2.226, "bond_order": 0.22, "charge": -0.66, "hydrogen_bonds_accepted": 2, "angle_from_the_leaving_atom": 176}], "other_changing_bonds": [{"atoms": "N5–H22", "length_ang": 1.562, "bond_order": 0.22}, {"atoms": "F9–H22", "length_ang": 1.008, "bond_order": 0.58}]}, "intermediate 2", "saddle 3", "the products' complex"], "barrier_at_25_C_kJ_per_mol": {"ωB97M-V": 78.9, "PBE0-D3(BJ)": 83.8, "r²SCAN-D4": 71.2, "LC-ωPBE-D3(BJ)": 87.8, "CCSD(T)": 88.1, "ωB97M-V in C-PCM": 76.3}}, "net_reaction": {"about": "That bond's reaction with the neutral reagent, between separate molecules in the continuum with no explicit water, each at 1 mol/L but for water, which is pure. Against eight measured equilibria, ωB97M-V's net reactions are 28 kJ/mol (109%) too favourable for the four in which HF replaces a borate's OH, and 6 (47%) off on average for the rest. Against the NBS tables (Wagman et al., J. Phys. Chem. Ref. Data 11, Suppl. 2, 1982), ωB97M-V in SMD hydrates a lone HF 14 kJ/mol (43%) too weakly, and a water 4 kJ/mol (16%) too strongly, which by itself makes the side with HF too high.", "smiles": "F + O[Si](O)(O)N([SiH3])[SiH3] >> O[Si](O)(O)F + [SiH3]N[SiH3]", "free_energy_at_25_C_kJ_per_mol": {"ωB97M-V": -73.8, "PBE0-D3(BJ)": -70.1, "r²SCAN-D4": -79.3, "LC-ωPBE-D3(BJ)": -67.3, "CCSD(T)": -74.5, "ωB97M-V in C-PCM": -73.9}, "energy_without_thermal_terms_by_ωB97M-V_kJ_per_mol": -60.0}, "other_saddles_or_held_points": {"about": "These are the structures' own B3LYP-D4 energies, with no thermal terms, above the reactants' complex. None is on the paths above.", "list": [{"between": ["the products' complex", "intermediate 1"], "is_a_saddle": true, "energy_kJ_per_mol": 75.5, "changing_bonds_ang": ["Si–N 1.98", "N–H 1.39", "F–H 1.39", "O–H 1.05", "O–H 1.16"]}]}, "starts_in_the_search": 9370, "series": ["Si–N(SiH₃)₂, with NH₂ or OH on the centre, in which what changes is the number of OH groups on the centre", "Si(OH)₃ bound to N, in which what changes is the group that leaves", "Si(OH)₃ bound to SiH₃ through a bridge, in which what changes is the bridge", "Si(OH)₃–N(SiH₃)₂ with each etchant"], "structures_ang": {"the separate cluster": ["O 1.370 1.654 0.759", "Si 0.498 1.068 -0.501", "O 1.405 0.837 -1.848", "O -0.605 2.141 -1.068", "N -0.192 -0.372 0.126", "Si 0.093 -0.876 1.779", "Si -1.209 -1.384 -0.876", "H 1.863 2.482 0.658", "H 2.133 0.199 -1.802", "H -1.312 2.427 -0.471", "H 1.529 -1.132 2.041", "H -0.408 0.120 2.756", "H -0.659 -2.144 1.958", "H -0.630 -2.744 -1.007", "H -2.565 -1.513 -0.288", "H -1.310 -0.761 -2.216"], "the reactants' complex": ["O 0.192 -0.496 1.569", "Si -0.245 -0.703 0.007", "O -1.875 -0.732 -0.170", "O 0.394 0.483 -0.938", "N 0.396 -2.224 -0.472", "Si 1.380 -3.156 0.628", "Si 0.098 -2.862 -2.068", "F -1.753 2.994 1.202", "F -3.156 1.174 1.202", "O 0.561 2.071 2.255", "O -0.979 2.725 -1.332", "O 2.432 2.019 0.184", "H 0.328 0.439 1.894", "H -2.394 -0.040 0.303", "H -0.166 1.286 -1.139", "H 1.762 -4.394 -0.100", "H 2.617 -2.438 1.021", "H 0.641 -3.539 1.855", "H -0.700 -1.874 -2.831", "H 1.373 -3.117 -2.786", "H -0.649 -4.144 -2.004", "H -2.510 2.036 1.220", "H -0.259 2.478 1.892", "H 1.253 2.234 1.575", "H -1.302 2.907 -0.415", "H -1.780 2.625 -1.868", "H 2.542 2.802 -0.377", "H 1.800 1.444 -0.305"], "saddle 1": ["O 0.086 -1.172 -0.942", "Si -0.945 -0.630 0.246", "O -1.874 -2.045 0.260", "O -2.170 0.417 -0.159", "N -0.340 -0.607 1.875", "Si 0.157 0.869 2.657", "Si -0.273 -2.123 2.729", "F 2.565 1.913 -2.931", "F 0.191 1.187 0.092", "O -0.718 -0.279 -3.445", "O 2.558 0.212 -0.644", "O 0.231 2.050 -2.395", "H 0.975 -0.756 -0.964", "H -2.735 -1.967 0.694", "H -1.883 1.340 -0.212", "H 1.555 1.286 2.392", "H 0.092 0.595 4.122", "H -0.773 1.996 2.414", "H 0.305 -3.198 1.886", "H 0.615 -1.952 3.908", "H -1.595 -2.580 3.231", "H 0.185 1.800 -1.434", "H -1.681 -0.356 -3.526", "H -0.496 -0.730 -2.597", "H 2.760 0.711 -1.458", "H 1.850 0.744 -0.217", "H -0.194 1.284 -2.862", "H 1.549 1.992 -2.720"], "intermediate 1": ["O 0.630 -0.945 -1.377", "Si -0.024 0.461 -0.702", "O -0.044 -0.296 0.889", "O -1.707 0.631 -0.623", "N 1.017 1.761 -0.145", "Si 1.257 3.163 -1.146", "Si 1.822 1.575 1.386", "F -0.059 1.185 -2.308", "F -1.709 0.034 2.582", "O -3.090 -1.691 -0.112", "O -0.885 -3.231 -0.884", "O 0.628 -2.925 1.399", "H 0.820 -0.855 -2.322", "H -1.004 -0.092 1.840", "H -2.631 -0.828 -0.260", "H -0.018 3.790 -1.574", "H 2.095 2.918 -2.348", "H 1.974 4.184 -0.335", "H 2.583 0.306 1.503", "H 0.941 1.723 2.572", "H 2.830 2.667 1.483", "H -2.081 1.081 -1.394", "H -1.724 -2.799 -0.600", "H -3.223 -1.735 0.847", "H -0.339 -2.470 -1.188", "H 0.096 -3.220 0.620", "H 1.539 -3.185 1.193", "H 0.306 -1.210 1.004"], "saddle 2": ["O 2.302 1.869 -0.170", "Si 0.672 1.458 -0.253", "O -0.395 1.640 1.052", "O 0.077 0.881 -1.688", "N 1.136 -0.262 0.497", "Si 1.258 -0.249 2.257", "Si 2.490 -1.069 -0.290", "F 0.304 3.083 -0.757", "F -1.115 -1.479 -2.234", "O -0.865 -1.808 0.165", "O -3.248 0.026 -1.829", "O -2.669 -0.010 0.887", "H 2.484 2.761 -0.500", "H -0.747 2.539 1.133", "H -0.223 -0.044 -1.825", "H -0.053 -0.506 2.891", "H 2.162 -1.371 2.641", "H 1.852 0.997 2.791", "H 3.796 -0.693 0.305", "H 2.328 -2.537 -0.119", "H 2.503 -0.770 -1.739", "H -1.003 -1.775 -0.871", "H 0.037 -1.125 0.316", "H -1.627 -1.263 0.530", "H -4.048 -0.466 -2.070", "H -2.491 -0.572 -2.065", "H -2.976 0.101 -0.045", "H -1.941 0.644 0.991"], "intermediate 2": ["O 1.235 2.440 0.937", "Si -0.062 2.079 -0.050", "O -1.537 1.783 0.610", "O 0.164 1.765 -1.681", "N 0.567 0.139 0.208", "Si 0.940 -0.241 1.925", "Si 1.917 -0.284 -0.910", "F -0.426 3.716 -0.323", "F -1.331 -1.774 -0.612", "O -2.662 -0.600 1.238", "O -1.684 -0.184 -2.704", "O 0.332 -3.759 -0.258", "H 1.336 3.383 1.134", "H -1.859 0.889 0.878", "H 0.097 2.545 -2.253", "H 0.726 -1.697 2.102", "H 2.358 0.076 2.182", "H 0.040 0.505 2.824", "H 1.372 -0.749 -2.196", "H 2.830 0.864 -1.055", "H 2.662 -1.398 -0.269", "H -2.208 -1.168 0.553", "H -0.213 -0.491 -0.087", "H -2.488 -1.024 2.091", "H -1.064 0.528 -2.454", "H -1.593 -0.829 -1.960", "H 0.857 -3.505 0.515", "H -0.305 -3.006 -0.384"], "saddle 3": ["O 1.260 2.470 0.863", "Si -0.087 2.224 -0.059", "O -1.478 1.814 0.667", "O 0.112 1.774 -1.642", "N 0.659 -0.021 0.236", "Si 1.055 -0.301 1.937", "Si 1.949 -0.359 -0.933", "F -0.462 3.819 -0.328", "F -1.441 -1.861 -0.549", "O -2.422 -0.571 1.420", "O -1.751 -0.205 -2.584", "O 0.322 -3.759 -0.251", "H 1.438 3.398 1.082", "H -1.766 0.901 0.937", "H 0.092 2.503 -2.283", "H 0.872 -1.742 2.249", "H 2.479 0.048 2.143", "H 0.191 0.493 2.833", "H 1.358 -0.786 -2.216", "H 2.820 0.822 -1.101", "H 2.796 -1.466 -0.413", "H -2.144 -1.155 0.655", "H -0.152 -0.606 -0.039", "H -3.388 -0.522 1.376", "H -1.120 0.499 -2.338", "H -1.660 -0.862 -1.849", "H 0.822 -3.515 0.541", "H -0.353 -3.035 -0.352"], "the products' complex": ["O 1.322 0.596 1.586", "Si 0.355 -0.041 2.717", "O -0.126 -1.566 2.452", "O -0.912 0.920 3.055", "N 1.118 -0.436 -1.756", "Si 0.191 -0.714 -3.183", "Si 2.313 -1.442 -1.025", "F 1.273 -0.178 4.040", "F 0.158 1.906 -0.242", "O -0.865 3.272 1.752", "O -1.647 -1.916 0.295", "O -2.121 0.639 -0.459", "H 0.898 1.129 0.843", "H 0.813 0.381 -1.208", "H -1.754 3.582 1.523", "H -1.032 -1.535 -2.958", "H -0.246 0.588 -3.746", "H 1.027 -1.437 -4.175", "H 2.811 -2.365 -2.078", "H 1.804 -2.278 0.095", "H 3.447 -0.637 -0.507", "H -0.935 1.831 2.652", "H -1.823 -1.000 -0.049", "H -0.502 2.874 0.916", "H -1.147 -2.358 -0.407", "H -2.463 0.772 -1.354", "H -1.264 1.145 -0.423", "H -0.693 -1.735 1.646"], "saddle 4": ["O -1.052 -1.582 -1.137", "Si -0.199 -0.531 -0.186", "O 1.225 -1.032 0.456", "O -1.009 0.674 0.599", "N 0.460 0.512 -1.506", "Si 1.242 -0.318 -2.854", "Si -0.568 1.866 -1.994", "F -1.117 -1.843 1.360", "F 2.428 1.781 -0.448", "O -2.753 -0.243 2.543", "O 0.783 2.521 1.822", "O 0.911 -2.907 2.543", "H -1.490 -2.267 -0.607", "H 1.215 -1.675 1.196", "H -1.656 0.450 1.307", "H 0.263 -0.658 -3.917", "H 2.268 0.579 -3.438", "H 1.890 -1.555 -2.369", "H -0.439 3.006 -1.063", "H -1.988 1.468 -2.126", "H -0.082 2.294 -3.332", "H 1.663 1.258 -0.845", "H -2.202 -1.017 2.256", "H -2.451 -0.029 3.439", "H 1.502 2.435 1.171", "H 0.093 1.925 1.463", "H 0.014 -2.599 2.252", "H 1.047 -2.512 3.417"]}, "run_times": ["search by a learned potential (OrbMol-v2) plus a model of solvation (28 atoms): 749 s on 32 vCPUs (Intel Xeon).", "convergence of saddles, with the descents to their ends, by B3LYP-D4 in C-PCM water, in PySCF, 5 runs (28 atoms): 674 to 929 s each on 8 vCPUs (AMD EPYC, Intel Xeon).", "relaxation of the lowest candidates by B3LYP-D4 in C-PCM water, in PySCF, 4 runs (28 atoms): 463 to 558 s each on 8 vCPUs (AMD EPYC).", "vibrations by B3LYP-D4 in C-PCM water, in PySCF, 8 runs (28 atoms): 534 to 678 s each on 32 vCPUs (AMD EPYC, Intel Xeon).", "search by a learned potential (OrbMol-v2) plus a model of solvation, 2 runs (12 to 16 atoms): 198 to 333 s each on 16 vCPUs (AMD EPYC).", "relaxation of the lowest candidates by B3LYP-D4 in C-PCM water, in PySCF, 5 runs (2 to 16 atoms): 12 to 279 s each on 4 vCPUs (AMD EPYC, Intel Xeon).", "vibrations by B3LYP-D4 in C-PCM water, in PySCF (16 atoms): 222 s on 16 vCPUs (Intel Xeon).", "vibrations by B3LYP-D4 in C-PCM water, in PySCF, 4 runs (2 to 12 atoms): 7 to 189 s each on 4 vCPUs (AMD EPYC).", "search by a learned potential (OrbMol-v2) plus a model of solvation, 3 runs (2 to 10 atoms): 11 to 142 s each on 4 vCPUs (AMD EPYC).", "def2-TZVPD single points in PySCF, in four functionals in SMD water, and in ωB97M-V also in C-PCM and a vacuum, 8 runs (28 atoms): 491 to 625 s each on 8 vCPUs (AMD EPYC, Intel Xeon).", "def2-TZVPD single points in PySCF, in four functionals in SMD water, and in ωB97M-V also in C-PCM and a vacuum, 5 runs (2 to 16 atoms): 11 to 285 s each on 4 vCPUs (AMD EPYC, Intel Xeon)."]}